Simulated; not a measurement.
{"formula": "Rb3LiCr2O8", "space_group": "P-3m1", "property": "orbital make-up of the electronic states", "method": {"name": "r²SCAN, with Löwdin's projections of the states", "program": "our DFT code", "known_error": "In our tests on 61 crystals, our DFT code and VASP agreed within 0.05 eV on a centre and 1 point on a share nine times in ten, but another choice of orbitals often changes a share by 10 to 60% of itself, and typically moves a centre by 0.1 eV, or by 0.3 for an early metal's d and 0.7 for a metal's p."}, "notes": ["Our DFT code projects the states on free atoms' orbitals, made orthogonal by Löwdin's method, and our own script averages over energy, so counts and shares are approximate.", "A shell's centre is the mean energy of the middle 80% of its filled states, over all its element's atoms, and its marks are the means around their 10% and 90% points. Its count includes its share of the bonds, so a formally empty shell has one too.", "What a shell has below the lowest energy that is counted, as in the 2s bands of N, O and F, is left out, so its count can be short.", "Energies are from the valence-band top, and states are counted down to −12 eV, or −17 for Rb 4p. A shell may have gaps between its marks, so its centre is a mean and needn't be a level. Weight in a distant band can pull a mark far out, and the centre too.", "The shares of the highest filled and the lowest empty state are means over any states that are degenerate with them. Those within 0.3 eV can differ, since a flatter band nearby can outweigh that state.", "The rest of the states lies in shells that aren't named, such as most elements' outer s, or in no orbital, as between the atoms. Most metals' empty p shells aren't projected on, so their neighbours' counts and shares take in part of that weight.", "These states are calculated without spin–orbit coupling, which would split Rb 4p.", "The remaining notes are on the crystal's structure and ground state.", "In a chromate or an alkali metal's vanadate, the gap in r²SCAN can be too wide, as four were by 15 to 23% in our tests."], "values": {"filled_shells": {"Rb 4p": {"electrons_per_atom": 6.0, "centre_eV": -8.2, "lower_mark_eV": -8.4, "upper_mark_eV": -7.8}, "Cr 3d": {"electrons_per_atom": 3.9, "centre_eV": -3.28, "lower_mark_eV": -3.6, "upper_mark_eV": -3.0}, "O 2p": {"electrons_per_atom": 4.8, "centre_eV": -1.69, "lower_mark_eV": -3.4, "upper_mark_eV": -0.2}}, "shares_within_0.3_eV_of_the_valence_band_top_percent": {"O 2p": 99, "the rest": 1}, "shares_within_0.3_eV_of_the_conduction_band_bottom_percent": {"Cr 3d": 53, "O 2p": 40, "the rest": 7}, "shares_of_the_highest_filled_state_percent": {"O 2p": 99, "the rest": 1}, "shares_of_the_lowest_empty_state_percent": {"Cr 3d": 53, "O 2p": 37, "the rest": 11}}, "structure": {"cell": {"a": 5.836, "c": 7.677}, "sites": [["Rb", "1a", 0, 0, 0], ["Rb", "2d", "1/3", "2/3", 0.3271], ["Li", "1b", 0, 0, 0.5], ["Cr", "2d", "1/3", "2/3", 0.7541], ["O", "2d", "1/3", "2/3", 0.9654], ["O", "6i", 0.18, 0.82, 0.6799]], "relaxed_in": "r²SCAN", "starting_structure": "a calculated one from the Alexandria database"}, "ground_state": {"method": "r²SCAN", "program": "our DFT code", "energy_above_hull_meV_per_atom": 24, "magnetic_order": "none"}, "notes_on_the_results": {"notes": ["The highest energy at which Rb 4p holds most of the states is −7.92 eV, and the next band begins 4.15 eV above that."]}, "run_times": {"this_property": ["Our DFT code, r²SCAN single point with density of states (14 atoms, 100 k-points, 968-point k-mesh for the density of states): 17 s on 16 vCPUs (Intel Xeon)."]}}